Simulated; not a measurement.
{"formula": "Sc2CBr2", "space_group": "P-3m1", "property": "effective masses", "method": {"name": "r²SCAN+rVV10 without spin–orbit coupling or phonons, as the bare bands' conductivity masses, averaged over each edge's carriers at 300 K", "program": "The DFT code and BoltzTraP2 26.3.1", "known_error": "In our tests against HSE06 with spin–orbit coupling, r²SCAN's mean masses were 8% off for the electrons of 12 semiconductors and 13% off for the holes of nine, which were mostly too light."}, "notes": ["A carrier's mass is the harmonic mean over directions.", "The distance to the next band is the least at one k-point, among the states within 0.1 eV of the edge.", "Spin–orbit coupling splits a degenerate valence top, and can make the holes' density-of-states mass lighter."], "caution": "The crystal's structure or ground state is in some doubt; see the notes after the results.", "values": {"electron_mass_mₑ": 0.62, "electron_masses_by_direction_mₑ": {"in the ab plane": 0.44, "along c": 4.0}, "electron_density_of_states_mass_mₑ": 2.1, "effective_density_of_conduction_states_at_300_K_per_cm3": 7.9e+19, "conduction_bottom_at": "M", "distance_to_the_next_conduction_band_eV": 2.87, "hole_mass_mₑ": 1.1, "hole_masses_by_direction_mₑ": {"in the ab plane": 0.78, "along c": 12}, "hole_density_of_states_mass_mₑ": 2.4, "effective_density_of_valence_states_at_300_K_per_cm3": 9.3e+19, "valence_top_at": "Γ", "distance_to_the_next_valence_band_eV": 0.0}, "structure": {"cell": {"a": 3.504, "c": 9.359}, "sites": [["Sc", "2d", "1/3", "2/3", 0.1294], ["C", "1a", 0, 0, 0], ["Br", "2d", "1/3", "2/3", 0.6756]], "relaxed_in": "r²SCAN+rVV10", "starting_structure": "a calculated one from the Open Quantum Materials Database"}, "ground_state": {"method": "r²SCAN+rVV10", "program": "dft", "energy_above_hull_meV_per_atom": 0, "magnetic_order": "none"}, "notes_on_the_results": {"notes": ["Two bands meet at the valence top, to within 5 meV.", "The remaining notes are on the crystal's structure and ground state.", "At its size, the gap in r²SCAN+rVV10 is typically 20 to 40% too narrow, by our tests, and can be under half the real one."]}, "run_times": {"this_property": ["r²SCAN+rVV10 single point with band energies, 4 runs (5 atoms, 243 k-points): from 5 s (bands at 69 k-points) to 10 s (bands at 256 k-points) on 4 vCPUs (Intel Xeon), summing to 28 s.", "r²SCAN+rVV10 single point with band energies, 2 runs (5 atoms, 243 k-points, bands at 320 k-points): 4 to 6 s each on 16 vCPUs (AMD EPYC).", "BoltzTraP2, band interpolation and Boltzmann transport (5 atoms, 3 bands, 650 irreducible k-points): 51 s on 4 vCPUs (AMD EPYC).", "Together these used 7.9 vCPU-minutes."]}}